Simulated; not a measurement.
{"formula": "AgTiO(AsO4)", "space_group": "C2/c", "property": "band gap under pressure", "method": {"name": "r²SCAN, from cells of slightly less and more volume with the shape and atoms relaxed, at 0 K", "program": "dft", "known_error": "In our tests of r²SCAN on nine mostly stiff crystals without moments, the gap's dE/d ln V was on average 1.0 eV from the measured one and its dE/dP 7 meV per GPa, though a soft crystal's error per GPa can be many times that."}, "notes": ["The remaining notes are on the crystal's structure and ground state.", "r²SCAN puts Cu's and Ag's filled d levels too high, so such a compound's gap is typically 0.8 to 1.5 eV too narrow, and can close."], "structure": {"cell": {"a": 6.789, "b": 8.902, "c": 7.179, "beta": 114.47}, "sites": [["Ag", "4e", 0, 0.3252, 0.25], ["Ti", "4a", 0, 0, 0], ["As", "4e", 0, 0.6833, 0.25], ["O", "4e", 0, 0.0583, 0.25], ["O", "8f", 0.0988, 0.2092, 0.6133], ["O", "8f", 0.1924, 0.431, 0.914]], "relaxed_in": "r²SCAN", "starting_structure": "a calculated one from the Alexandria database"}, "values": {"gap_slope_with_pressure_meV_per_GPa": -25.9, "gap_slope_with_log_volume_eV": 2.68, "least_direct_gap_slope_with_log_volume_eV": 2.04, "hydrostatic_bulk_modulus_GPa": 103}, "ground_state": {"method": "r²SCAN", "program": "dft", "energy_above_hull_meV_per_atom": 4, "band_gap_eV": 1.8, "magnetic_order": "none"}, "notes_on_the_results": {"notes": ["With 2% less and more volume (steps of 0.02 in ln V), and the shape and atoms relaxed, the pressure changes by +2.17 and −1.96 GPa, which is a bulk modulus of 103 GPa. Each 1% of volume changes a by 0.66%, b by 0.12% and c by 0.35%, and the angles too.", "The r²SCAN gap changes by −56 meV when squeezed and by +51 meV when stretched, so dE/d ln V is 2.68 eV and dE/dP is −25.9 meV per GPa.", "The least direct gap changes by −40 meV when squeezed and by +41 meV when stretched, so its dE/d ln V is 2.04 eV and its dE/dP is −19.7 meV per GPa."]}, "run_times": {"this_property": ["r²SCAN relaxation in a fixed cell, 7 runs (16 atoms, 245 k-points): from 15 s (2 steps) to 26 s (6 steps) on 16 vCPUs (AMD EPYC), summing to 2.3 min.", "r²SCAN single point with band energies (16 atoms, 48 k-points, bands at 52 k-points): 15 s on 4 vCPUs (AMD EPYC).", "r²SCAN single point with band energies, 2 runs (16 atoms, 48 k-points): 7 s (bands at 62 k-points) and 9 s (bands at 60 k-points) on 16 vCPUs (AMD EPYC).", "Together these used 42 vCPU-minutes."]}}